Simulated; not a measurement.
{"material": "amorphous MgZnO₂ on Si", "family": "amorphous insulators on silicon, germanium and other cubic channels", "design": {"channel": "Si", "host": "Zn", "guest": "Mg", "share": 0.5, "nitrogen": 0}, "what": "one cell of amorphous MgZnO₂", "formula": "Mg34Zn34O68", "method": "Quenched from the melt with the learned potential PET-MAD, which also gave the vibrations, and relaxed with its cell in r²SCAN (our DFT code). The gap with vibrations is from one snapshot, so its difference from the gap at rest is noisy. A gap is at Γ. It passes over one filled level for every 20 anions, and up to as many empty ones that are spread over fewer than ten atoms. The optical permittivity is from r²SCAN in VASP.", "check_against_measurements": {"summary": "This method failed its check, against internal photoemission from one group on 12 channels and photoemission from seven groups on silicon. Between channels, a change in the insulator's conduction edge over the channel's valence edge was 0.68 eV off (root mean square), where 0.5 was allowed and predicting no change gives 0.70. A change of insulator was 0.69 eV off for electrons, against 0.64, and 0.87 for holes, against 0.92. Without silica, both were about twice as far off as predicting no change. Against internal photoemission, the conduction edges of insulators other than silica lay 0.5 eV too low on silicon, on average, and 0.5 eV too high on germanium. Barriers for holes were 0.7 eV too high on average, and Al₂O₃'s and HfO₂'s on silicon 0.9 to 2.3 eV too high. Nine of the alloy channels weren't compared, SiGe among them. The channel's gap, which the barrier for electrons subtracts, is unchecked, as are the density, the permittivity and the bonds.", "properties": {}}, "caveats": ["By our own rule, a cell is partly crystallised if its cations' strongest Bragg peak is over half a perfect crystal's. Glassy ones have 0.15 to 0.4 of it, and some lie between.", "The hybrid's gaps of these glasses can miss those of real films by about 2 eV either way. Silica's is 9.9 eV against a measured 8.9 (Afanas'ev and Stesmans, 2000)."], "quench_ps": 14.1, "partly_crystallised": false, "density_g_cm3": 4.212, "optical_permittivity_zz": 3.492, "gap_ev": {"r2scan": 2.086, "hse06": 3.211, "dielectric_dependent_pbe0": 4.282, "dielectric_dependent_pbe0_with_vibrations": 4.079}, "cations": {"Mg": {"anions_around": 4.559, "median_bond_angstrom": 2.013}, "Zn": {"anions_around": 3.941, "median_bond_angstrom": 1.988}}, "largest_force_left_ev_angstrom": 0.05, "structure_from_learned_potential": {"lattice_angstrom": [[11.886, 0.0, 0.0], [0.0, 11.886, 0.0], [0.0, 0.0, 11.886]], "sites_fractional": [["Mg", 0.1857, 0.8902, 0.1928], ["O", 0.1893, 0.6201, 0.951], ["O", 0.9334, 0.6853, 0.3039], ["Mg", 0.8754, 0.4655, 0.1247], ["O", 0.217, 0.6793, 0.7066], ["O", 0.3098, 0.8818, 0.3051], ["O", 0.4321, 0.6645, 0.8614], ["O", 0.6289, 0.3602, 0.5829], ["Mg", 0.5256, 0.4354, 0.6917], ["Mg", 0.1634, 0.6038, 0.5636], ["O", 0.68, 0.9378, 0.0446], ["O", 0.6907, 0.2533, 0.229], ["O", 0.8224, 0.9483, 0.865], ["O", 0.1266, 0.4403, 0.5891], ["Mg", 0.066, 0.7331, 0.0354], ["O", 0.6618, 0.7378, 0.2413], ["O", 0.9906, 0.6101, 0.5618], ["Mg", 0.8422, 0.954, 0.0323], ["Zn", 0.3721, 0.1689, 0.0404], ["O", 0.3379, 0.1667, 0.8839], ["O", 0.5137, 0.0585, 0.6048], ["O", 0.034, 0.4608, 0.3445], ["Mg", 0.0621, 0.5939, 0.2408], ["Mg", 0.1997, 0.2791, 0.8763], ["Zn", 0.0555, 0.3824, 0.7238], ["Mg", 0.2645, 0.8331, 0.6524], ["Mg", 0.2948, 0.5767, 0.8241], ["Mg", 0.1991, 0.4397, 0.355], ["O", 0.1359, 0.8595, 0.9442], ["Zn", 0.1133, 0.7413, 0.8139], ["Mg", 0.7876, 0.2526, 0.3649], ["O", 0.1679, 0.2551, 0.7142], ["Mg", 0.5413, 0.1718, 0.2283], ["O", 0.2039, 0.4894, 0.1894], ["Zn", 0.0486, 0.9715, 0.8728], ["O", 0.6045, 0.8372, 0.7586], ["Zn", 0.8846, 0.8353, 0.7718], ["Zn", 0.4445, 0.8172, 0.7992], ["O", 0.8661, 0.3268, 0.4995], ["Mg", 0.68, 0.8581, 0.901], ["Zn", 0.3208, 0.23, 0.3481], ["O", 0.0097, 0.0854, 0.559], ["Mg", 0.8626, 0.1603, 0.5461], ["Mg", 0.9452, 0.0546, 0.235], ["Zn", 0.6591, 0.8994, 0.2003], ["Zn", 0.7959, 0.959, 0.4145], ["Zn", 0.0594, 0.5188, 0.947], ["O", 0.1623, 0.2623, 0.2811], ["O", 0.2374, 0.5992, 0.4096], ["O", 0.7962, 0.4958, 0.9829], ["Zn", 0.4493, 0.652, 0.6241], ["Zn", 0.3955, 0.5297, 0.4367], ["Mg", 0.8247, 0.1134, 0.8277], ["O", 0.1024, 0.016, 0.2661], ["O", 0.1665, 0.8608, 0.5269], ["O", 0.2937, 0.4114, 0.8242], ["O", 0.8037, 0.718, 0.7032], ["Zn", 0.0671, 0.1406, 0.6954], ["O", 0.4203, 0.2729, 0.6404], ["O", 0.7761, 0.1834, 0.6876], ["Zn", 0.4273, 0.0581, 0.7833], ["Mg", 0.8575, 0.6565, 0.975], ["Zn", 0.8873, 0.7986, 0.2078], ["O", 0.3654, 0.1651, 0.2039], ["Zn", 0.7998, 0.2209, 0.1093], ["O", 0.1655, 0.2262, 0.0374], ["O", 0.7875, 0.472, 0.2605], ["Zn", 0.6534, 0.6745, 0.7723], ["O", 0.3273, 0.3683, 0.4373], ["Zn", 0.4441, 0.7338, 0.0068], ["Mg", 0.2561, 0.6124, 0.0999], ["Zn", 0.0903, 0.1358, 0.4068], ["O", 0.9117, 0.0932, 0.0803], ["Zn", 0.4097, 0.2981, 0.8136], ["Zn", 0.8504, 0.3837, 0.8802], ["O", 0.0365, 0.3678, 0.8927], ["O", 0.8872, 0.4351, 0.7265], ["O", 0.9108, 0.8033, 0.051], ["Mg", 0.0269, 0.9217, 0.5753], ["O", 0.7253, 0.6517, 0.459], ["O", 0.5382, 0.1709, 0.0573], ["O", 0.3894, 0.6913, 0.1477], ["O", 0.0348, 0.8783, 0.7339], ["O", 0.7419, 0.1083, 0.4456], ["O", 0.8906, 0.8615, 0.5054], ["O", 0.5977, 0.5815, 0.6574], ["O", 0.4549, 0.892, 0.9631], ["Zn", 0.6352, 0.4154, 0.2449], ["O", 0.5678, 0.3364, 0.8159], ["Mg", 0.4975, 0.3312, 0.4783], ["Mg", 0.1955, 0.1261, 0.175], ["Mg", 0.65, 0.5147, 0.5082], ["Mg", 0.6029, 0.1913, 0.6895], ["O", 0.5787, 0.0937, 0.8353], ["Mg", 0.9817, 0.4492, 0.4981], ["O", 0.5529, 0.0044, 0.2682], ["O", 0.2763, 0.9953, 0.0963], ["O", 0.4607, 0.6724, 0.3735], ["O", 0.9394, 0.1793, 0.3411], ["Mg", 0.3881, 0.1426, 0.5446], ["Mg", 0.2769, 0.3699, 0.6228], ["O", 0.3878, 0.5071, 0.611], ["Mg", 0.5853, 0.0543, 0.4369], ["O", 0.9427, 0.3189, 0.1216], ["O", 0.3192, 0.9359, 0.7781], ["O", 0.4216, 0.803, 0.6155], ["Mg", 0.9158, 0.5985, 0.7086], ["O", 0.8251, 0.9393, 0.2544], ["O", 0.155, 0.729, 0.1795], ["O", 0.2507, 0.1133, 0.4574], ["Mg", 0.9971, 0.217, 0.9952], ["Zn", 0.1702, 0.3533, 0.1285], ["Zn", 0.9444, 0.7155, 0.4579], ["O", 0.6464, 0.8851, 0.4845], ["Mg", 0.5517, 0.9021, 0.62], ["O", 0.7882, 0.2397, 0.9383], ["O", 0.6941, 0.6937, 0.9315], ["Zn", 0.7808, 0.3459, 0.6395], ["O", 0.4873, 0.1858, 0.4044], ["Zn", 0.7732, 0.6222, 0.304], ["Zn", 0.5238, 0.6291, 0.2225], ["Zn", 0.6189, 0.239, 0.9321], ["Zn", 0.2361, 0.9552, 0.4241], ["Mg", 0.2888, 0.9323, 0.9457], ["Zn", 0.999, 0.3186, 0.2768], ["O", 0.5529, 0.4564, 0.3846], ["Zn", 0.5943, 0.7558, 0.3987], ["Zn", 0.6478, 0.5583, 0.0099], ["Mg", 0.5556, 0.0234, 0.988], ["O", 0.976, 0.6535, 0.8549], ["O", 0.9857, 0.583, 0.0848], ["O", 0.563, 0.5051, 0.1273], ["Zn", 0.3988, 0.9856, 0.2177], ["Zn", 0.7549, 0.775, 0.5626], ["O", 0.9995, 0.1194, 0.8463], ["Mg", 0.3108, 0.718, 0.3117]]}, "structure_after_r2scan": {"lattice_angstrom": [[11.966, -0.221, -0.027], [-0.221, 11.612, 0.12], [-0.027, 0.12, 11.744]], "sites_fractional": [["Mg", 0.1871, 0.8919, 0.1612], ["O", 0.1695, 0.6459, 0.9388], ["O", 0.9484, 0.6918, 0.312], ["Mg", 0.8715, 0.4584, 0.1298], ["O", 0.2099, 0.6805, 0.7006], ["O", 0.3014, 0.8712, 0.2934], ["O", 0.4215, 0.6836, 0.8356], ["O", 0.617, 0.3379, 0.6154], ["Mg", 0.5072, 0.4175, 0.7224], ["Mg", 0.1625, 0.5959, 0.5647], ["O", 0.6722, 0.9366, 0.0255], ["O", 0.6871, 0.2496, 0.219], ["O", 0.8389, 0.9395, 0.8671], ["O", 0.1242, 0.4243, 0.5782], ["Mg", 0.0561, 0.7388, 0.0438], ["O", 0.6711, 0.7328, 0.2157], ["O", 0.9916, 0.6115, 0.5551], ["Mg", 0.8358, 0.9449, 0.0441], ["Zn", 0.3783, 0.1658, 0.0417], ["O", 0.3615, 0.2422, 0.9006], ["O", 0.5319, 0.0358, 0.5722], ["O", 0.0283, 0.4596, 0.3435], ["Mg", 0.0705, 0.593, 0.2399], ["Mg", 0.2143, 0.3107, 0.9045], ["Zn", 0.056, 0.3829, 0.7255], ["Mg", 0.2541, 0.8387, 0.6389], ["Mg", 0.2872, 0.5791, 0.8304], ["Mg", 0.195, 0.4375, 0.3722], ["O", 0.1311, 0.8907, 0.9868], ["Zn", 0.1058, 0.735, 0.8079], ["Mg", 0.7923, 0.2666, 0.3491], ["O", 0.1825, 0.2747, 0.7431], ["Mg", 0.5356, 0.1787, 0.2173], ["O", 0.2196, 0.4974, 0.2097], ["Zn", 0.0287, 0.9706, 0.8927], ["O", 0.6023, 0.8458, 0.7502], ["Zn", 0.8898, 0.8168, 0.7749], ["Zn", 0.4389, 0.8588, 0.7805], ["O", 0.8527, 0.3325, 0.4965], ["Mg", 0.6899, 0.8488, 0.8892], ["Zn", 0.3281, 0.232, 0.3548], ["O", 0.0235, 0.1055, 0.5733], ["Mg", 0.8712, 0.1597, 0.529], ["Mg", 0.9497, 0.0497, 0.2356], ["Zn", 0.6524, 0.8999, 0.1861], ["Zn", 0.7924, 0.957, 0.4029], ["Zn", 0.0493, 0.5253, 0.9512], ["O", 0.1661, 0.2631, 0.3073], ["O", 0.2482, 0.5987, 0.4219], ["O", 0.7971, 0.4863, 0.9858], ["Zn", 0.4185, 0.6394, 0.6589], ["Zn", 0.4092, 0.5206, 0.4072], ["Mg", 0.8357, 0.1101, 0.8281], ["O", 0.1069, 0.0073, 0.2531], ["O", 0.1378, 0.851, 0.513], ["O", 0.2917, 0.4598, 0.973], ["O", 0.7941, 0.7129, 0.6931], ["Zn", 0.0837, 0.1515, 0.7151], ["O", 0.4051, 0.2379, 0.6335], ["O", 0.7873, 0.1615, 0.6782], ["Zn", 0.3977, 0.1425, 0.7759], ["Mg", 0.8448, 0.6511, 0.9731], ["Zn", 0.844, 0.7683, 0.212], ["O", 0.3622, 0.242, 0.1889], ["Zn", 0.7924, 0.21, 0.1], ["O", 0.1643, 0.2357, 0.0519], ["O", 0.7887, 0.4474, 0.2708], ["Zn", 0.6371, 0.6759, 0.7551], ["O", 0.335, 0.3735, 0.4524], ["Zn", 0.4394, 0.7437, 0.9815], ["Mg", 0.2551, 0.6008, 0.0798], ["Zn", 0.0978, 0.1536, 0.4254], ["O", 0.9108, 0.0895, 0.0776], ["Zn", 0.4384, 0.404, 0.9825], ["Zn", 0.8564, 0.3796, 0.8818], ["O", 0.0371, 0.3756, 0.894], ["O", 0.8889, 0.4275, 0.722], ["O", 0.8966, 0.7905, 0.0559], ["Mg", 0.0238, 0.9384, 0.5892], ["O", 0.7319, 0.6254, 0.4589], ["O", 0.5413, 0.1633, 0.05], ["O", 0.3921, 0.6904, 0.1223], ["O", 0.0422, 0.8809, 0.746], ["O", 0.7417, 0.1093, 0.434], ["O", 0.8987, 0.875, 0.5013], ["O", 0.5692, 0.5698, 0.6515], ["O", 0.4362, 0.9061, 0.9465], ["Zn", 0.6296, 0.4141, 0.2437], ["O", 0.5635, 0.4035, 0.8797], ["Mg", 0.4958, 0.3089, 0.4924], ["Mg", 0.2004, 0.1366, 0.183], ["Mg", 0.6445, 0.497, 0.5244], ["Mg", 0.621, 0.1464, 0.6636], ["O", 0.5621, 0.1194, 0.8169], ["Mg", 0.979, 0.4445, 0.5001], ["O", 0.5512, 0.003, 0.2547], ["O", 0.2992, 0.0204, 0.0983], ["O", 0.4684, 0.659, 0.3384], ["O", 0.9454, 0.1745, 0.3492], ["Mg", 0.389, 0.0996, 0.5399], ["Mg", 0.2777, 0.353, 0.621], ["O", 0.3535, 0.484, 0.7036], ["Mg", 0.5885, 0.05, 0.4158], ["O", 0.9336, 0.3114, 0.1226], ["O", 0.3087, 0.9769, 0.759], ["O", 0.4091, 0.7988, 0.6126], ["Mg", 0.906, 0.5951, 0.6976], ["O", 0.8194, 0.9336, 0.2412], ["O", 0.1639, 0.7228, 0.1731], ["O", 0.2511, 0.0948, 0.453], ["Mg", 0.0065, 0.2202, 0.0036], ["Zn", 0.2449, 0.3588, 0.138], ["Zn", 0.0046, 0.7508, 0.4555], ["O", 0.6552, 0.859, 0.4621], ["Mg", 0.5562, 0.8756, 0.593], ["O", 0.7791, 0.2341, 0.9281], ["O", 0.6859, 0.6809, 0.9175], ["Zn", 0.7782, 0.3293, 0.644], ["O", 0.4806, 0.1767, 0.3918], ["Zn", 0.8389, 0.573, 0.3535], ["Zn", 0.5305, 0.6301, 0.1826], ["Zn", 0.6128, 0.2479, 0.9174], ["Zn", 0.2004, 0.9465, 0.3899], ["Mg", 0.2804, 0.9549, 0.9332], ["Zn", 0.0136, 0.3138, 0.2638], ["O", 0.5591, 0.4358, 0.3949], ["Zn", 0.6148, 0.7202, 0.3763], ["Zn", 0.6416, 0.5237, 0.972], ["Mg", 0.5533, 0.0259, 0.9618], ["O", 0.9576, 0.6581, 0.8469], ["O", 0.9847, 0.5788, 0.0903], ["O", 0.5503, 0.4815, 0.1095], ["Zn", 0.4077, 0.9576, 0.2104], ["Zn", 0.7764, 0.7643, 0.5404], ["O", 0.0019, 0.1273, 0.8539], ["Mg", 0.3077, 0.7037, 0.2923]]}, "run_times": ["r²SCAN and HSE06 on the channel's crystal in our DFT code (8 atoms): 26 s on 16 vCPUs (Intel Xeon).", "melt, quench and vibrations of the glass with PET-MAD, 6 runs (136 atoms): 1,378 to 4,436 s each on 4 vCPUs (AMD EPYC, Intel Xeon).", "r²SCAN relaxation of the glass in our DFT code, 6 runs (136 atoms): 295 to 636 s each on 16 vCPUs (AMD EPYC, Intel Xeon).", "levels of the glass in our DFT code, once with HSE06 and twice with dielectric-dependent PBE0, 6 runs (136 atoms): 418 to 1,185 s each on 16 vCPUs (AMD EPYC, Intel Xeon).", "melt and quench of the insulator on the channel with PET-MAD, 10 runs (256 atoms): 845 to 4,415 s each on 16 vCPUs (AMD EPYC, Intel Xeon).", "r²SCAN relaxation of the stack in our DFT code, 10 runs (256 atoms): 125 to 517 s each on 16 vCPUs (AMD EPYC, Intel Xeon)."]}